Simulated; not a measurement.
{"formula": "CrMnZn2", "space_group": "Pm", "property": "plasma frequency and Fermi velocity", "method": {"name": "r²SCAN", "program": "The DFT code and BoltzTraP2 26.3.1", "known_error": "In our tests on 28 metals, its plasma frequencies missed the measured ones by 13% in the median and were mostly too high, most of all in the magnets Fe and FeSn, at 1.7 and 2.6 times the measured."}, "notes": ["BoltzTraP2 interpolated the bands from 540 irreducible k-points. The sums over the Fermi surface are at 300 K, without spin–orbit coupling. The plasma frequency is Drude's, unscreened. All electrons are taken to have one mean free path λ, which isn't calculated. Correlations that make electrons heavier are left out.", "These are the figures of the magnetic order that is given, and can change much with that order.", "The remaining notes are on the crystal's structure and ground state.", "r²SCAN puts the magnetic metals Cr, Fe and Co too low in energy beside many of their compounds, so one that has been made can seem unstable, most of all where that element is among its competing phases.", "r²SCAN can give a metal moments that are too large, or that the real one lacks, and can choose the wrong order."], "values": {"plasma_frequency_eV": 3.68, "rms_fermi_velocity_1e5_m_per_s": 4.29, "resistivity_times_mean_free_path_1e-16_ohm_m2": 16.7, "lowest_plasma_frequency_eV": 2.83, "highest_plasma_frequency_eV": 4.77, "resistivity_times_mean_free_path_along_best_axis_1e-16_ohm_m2": 10.2, "resistivity_times_mean_free_path_along_worst_axis_1e-16_ohm_m2": 26.7}, "structure": {"cell": {"a": 2.665, "b": 4.261, "c": 5.013, "beta": 97.61}, "sites": [["Cr", "1a", 0, 0, 0], ["Mn", "1b", 0.1802, 0.5, 0.736], ["Zn", "1a", 0.558, 0, 0.5019], ["Zn", "1b", 0.6066, 0.5, 0.2333]], "relaxed_in": "r²SCAN", "starting_structure": "a calculated one from the Alexandria database"}, "ground_state": {"method": "r²SCAN", "program": "dft", "energy_above_hull_meV_per_atom": 69, "magnetic_order": "antiferromagnetic"}, "notes_on_the_results": {"notes": ["The plasma frequency is 4.77 eV at 5° from [10−1], 3.15 along b and 2.83 at 30° from [101], with a root mean square of 3.68. On their own k-mesh, these sums have 0.40 states per eV and atom at the Fermi level.", "The resistivity times λ is 10.2 × 10⁻¹⁶ Ω m² at 3° from [10−1], 22.6 along b and 26.7 at 29° from the normal to the bc plane, with a harmonic mean of 16.7.", "The remaining notes are on the crystal's structure and ground state.", "The crystal's relaxation began in space group P4mm with 4 atoms in the primitive cell, and didn't keep that symmetry."]}, "run_times": {"this_property": ["r²SCAN single point with band energies, 3 runs (8 atoms, 756 k-points, spin-polarised): from 16 s (bands at 185 k-points) to 28 s (bands at 320 k-points) on 16 vCPUs (AMD EPYC), summing to 63 s.", "BoltzTraP2, band interpolation and Boltzmann transport, 2 runs (8 atoms, 12 bands): 6 s (540 irreducible k-points) and 8 s (185 irreducible k-points) on 4 vCPUs (Intel Xeon).", "Together these used 18 vCPU-minutes."]}}